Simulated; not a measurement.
{"material": "monolayer HfSe₂ on Pt(100)", "family": "contacts to monolayer semiconductors", "design": {"channel": "HfSe2", "contact": "Pt", "face": "(100)"}, "system": "monolayer HfSe₂ on Pt(100)", "channel": "HfSe₂", "contact": "Pt", "contact_structure": "fcc", "contact_face": "(100)", "method": "One unstrained sheet on a slab of the contact, relaxed in r²SCAN+rVV10 by our DFT code, with 0.1 eV of Gaussian smearing, from a structure that the learned potential PET-MAD had chosen and relaxed. The free sheet's HSE06 band edges, with spin–orbit shifts from r²SCAN in VASP, are placed by the electrostatic potential at the sheet's innermost atoms. The values are the cells' weighted mean.", "check_against_measurements": {"summary": "Against published spectra of 18 monolayers on clean conductors (such as those of Bruix et al.), hole barriers were 0.20 eV off (root mean square, and 0.64 at worst), and the change from one channel to another 0.13 eV off, while three monolayer transistors' electron barriers (Xing et al. and Liu et al.) were 0.16 to 0.63 eV under the calculated ones. The change from one contact to another is much less sure: in those spectra it was 0.23 eV off, no better than predicting no change (0.20), and in devices, mostly of thicker flakes that were calculated as one sheet, it was 0.34 eV off against 0.42, a gain that rests on one laboratory's series, with only 5 of 14 large calculated changes measured at half their size or more. One more measured contact gave no result, as its relaxation didn't settle. A later comparison, with one spectrum each of MoSSe, WSSe, PtTe₂, phosphorene, arsenene and PbI₂ (such as that of Sakano et al.), was worse: their hole barriers were 0.38 eV off (0.73 for phosphorene), and a change of channel 0.41 eV, against 0.73 for predicting none. Beyond those, only the dichalcogenides of Mo and W, PtSe₂, InSe and GaSe were compared. The other properties, the metallic compounds and most of the other contacts weren't.", "properties": {"electron barrier": {"bar": "missed, with an error of 0.23 eV in a change of contact in spectra, against 0.20 for predicting no change, though it met the bar in devices and, over all the spectra, for a change of channel", "least_change_taken_as_resolved": "0.45 eV"}, "hole barrier": {"bar": "missed, with an error of 0.23 eV in a change of contact in spectra, against 0.20 for predicting no change, though it met the bar in devices and, over all the spectra, for a change of channel", "least_change_taken_as_resolved": "0.45 eV"}}, "failed": {"a barrier's change between two contacts, against spectra": "an error in a change of 0.23 eV, against a bar of 0.40 and 0.20 for predicting no change, though it beat that against devices"}}, "limits": "This is an ideal, clean and static contact to an undoped sheet, unlike a metal that is evaporated straight onto one. The free sheet's edges are moved rigidly, which leaves out the contact's screening of the gap and the mixing of their states. Barriers read from transistors can be far lower. Only pure Fe, Co and Ni have spin, and no charge density wave is looked for. The sheet can shift one thin slab's work function by up to about 0.3 eV.", "notes": ["a spacing that is marked as unreliable counted the atoms within 0.9 Å of the sheet's lowest, and the one beside it is of its whole lowest plane"], "caution": "Some of these results are doubtful; see the notes after them.", "definitions": "The electron barrier is the sheet's conduction edge less the Fermi level, and the hole barrier the Fermi level less its valence edge. The spacing is between the two facing planes of atoms. The work of separation parts the two without letting either relax.", "free_sheet": {"structure": "1T", "lattice_A": [3.754, 3.754], "ionisation_energy_eV": 5.908, "electron_affinity_eV": 4.772}, "values": {"electron_barrier_eV": 0.788, "hole_barrier_eV": 0.348, "work_function_of_slab_underside_eV": 5.814, "vacuum_level_change_on_adding_sheet_eV": -0.667, "rigid_work_of_separation_J_per_m2": 2.146, "spacing_between_outer_planes_A": 2.336}, "cells": [{"contact_thickness": "5 planes", "contact_strains": [0.0114, -0.0103], "area_A2": 146.49, "weight": 0.5, "values": {"electron_barrier_eV": 0.785, "hole_barrier_eV": 0.351, "work_function_of_slab_underside_eV": 5.806, "vacuum_level_change_on_adding_sheet_eV": -0.659, "rigid_work_of_separation_J_per_m2": 2.141, "spacing_between_outer_planes_A": 2.338}, "largest_force_eV_per_A": 0.039, "structure_from_learned_potential": {"cell_A": [[-1.877, 9.754, 0.0], [-15.018, 0.0, 0.0], [0.0, 0.0, 27.606]], "symbols": ["Hf", "Se", "Se", "Hf", "Se", "Se", "Hf", "Se", "Se", "Hf", "Se", "Se", "Hf", "Se", "Se", "Hf", "Se", "Se", "Hf", "Se", "Se", "Hf", "Se", "Se", "Hf", "Se", "Se", "Hf", "Se", "Se", "Hf", "Se", "Se", "Hf", "Se", "Se", "Pt", "Pt", "Pt", "Pt", "Pt", "Pt", "Pt", "Pt", "Pt", "Pt", "Pt", "Pt", "Pt", "Pt", "Pt", "Pt", "Pt", "Pt", "Pt", "Pt", "Pt", "Pt", "Pt", "Pt", "Pt", "Pt", "Pt", "Pt", "Pt", "Pt", "Pt", "Pt", "Pt", "Pt", "Pt", "Pt", "Pt", "Pt", "Pt", "Pt", "Pt", "Pt", "Pt", "Pt", "Pt", "Pt", "Pt", "Pt", "Pt", "Pt", "Pt", "Pt", "Pt", "Pt", "Pt", "Pt", "Pt", "Pt", "Pt", "Pt", "Pt", "Pt", "Pt", "Pt", "Pt", "Pt", "Pt", "Pt", "Pt", "Pt", "Pt", "Pt", "Pt", "Pt", "Pt", "Pt", "Pt", "Pt", "Pt", "Pt", "Pt", "Pt", "Pt", "Pt", "Pt", "Pt", "Pt", "Pt", "Pt", "Pt", "Pt", "Pt", "Pt", "Pt", "Pt"], "positions_A": [[-27.65, 9.171, 18.908], [-28.099, 11.403, 20.08], [-25.772, 10.249, 17.386], [-29.82, 12.524, 17.645], [-30.006, 14.477, 19.506], [-27.458, 13.572, 17.233], [-31.464, 15.786, 17.637], [-31.776, 17.767, 19.422], [-29.177, 16.875, 17.077], [-24.027, 9.126, 19.034], [-24.088, 11.272, 20.606], [-22.331, 10.177, 17.33], [-25.915, 12.34, 19.041], [-25.992, 14.526, 20.556], [-24.117, 13.43, 17.375], [-27.755, 15.623, 18.946], [-27.87, 17.746, 20.534], [-25.893, 16.73, 17.409], [-20.44, 9.062, 18.923], [-20.36, 11.278, 20.46], [-18.926, 10.326, 17.139], [-22.304, 12.344, 18.941], [-22.238, 14.518, 20.527], [-20.613, 13.521, 17.296], [-24.099, 15.606, 18.972], [-24.074, 17.754, 20.576], [-22.39, 16.708, 17.287], [-16.521, 9.327, 17.615], [-16.412, 11.273, 19.456], [-14.049, 10.099, 16.827], [-18.698, 12.421, 18.837], [-18.326, 14.695, 19.979], [-17.184, 13.365, 16.824], [-20.508, 15.655, 18.939], [-20.12, 17.992, 19.998], [-18.911, 16.578, 16.934], [-8.777, 0.551, 14.912], [-11.338, 1.622, 14.87], [-13.875, 2.542, 15.032], [0.018, -0.008, 14.969], [-2.607, 1.004, 14.845], [-5.153, 2.056, 14.844], [-7.683, 3.093, 14.923], [-10.238, 4.187, 14.871], [-12.854, 5.093, 14.988], [-15.354, 6.117, 14.969], [-1.565, 3.586, 14.76], [-4.102, 4.603, 14.915], [-6.63, 5.639, 14.841], [-9.148, 6.719, 14.931], [-11.72, 7.744, 14.813], [-14.413, 8.636, 14.894], [-3.04, 7.211, 14.79], [-5.578, 8.195, 14.902], [-8.087, 9.263, 14.891], [-9.93, 8.471, 12.896], [-12.498, 9.498, 12.896], [-13.19, 0.77, 12.896], [-16.154, 7.958, 12.896], [-3.705, 8.984, 12.896], [-4.397, 0.257, 12.896], [-6.966, 1.284, 12.896], [-9.534, 2.31, 12.896], [-12.103, 3.337, 12.896], [-14.672, 4.364, 12.896], [-0.741, 1.797, 12.896], [-3.31, 2.824, 12.896], [-5.879, 3.85, 12.896], [-8.448, 4.877, 12.896], [-11.016, 5.904, 12.896], [-13.585, 6.931, 12.896], [-2.223, 5.391, 12.896], [-4.792, 6.417, 12.896], [-7.361, 7.444, 12.896], [-9.189, 6.674, 10.908], [-11.757, 7.701, 10.908], [-14.326, 8.728, 10.908], [-15.413, 6.161, 10.908], [-2.964, 7.188, 10.908], [-5.533, 8.214, 10.908], [-8.102, 9.241, 10.908], [-8.793, 0.513, 10.908], [-11.362, 1.54, 10.908], [-13.931, 2.567, 10.908], [0.0, 0.0, 10.908], [-2.569, 1.027, 10.908], [-5.138, 2.054, 10.908], [-7.706, 3.08, 10.908], [-10.275, 4.107, 10.908], [-12.844, 5.134, 10.908], [-1.482, 3.594, 10.908], [-4.051, 4.62, 10.908], [-6.62, 5.647, 10.908], [-8.448, 4.877, 8.924], [-11.016, 5.904, 8.924], [-13.585, 6.931, 8.924], [-14.672, 4.364, 8.924], [-2.223, 5.391, 8.924], [-4.792, 6.417, 8.924], [-7.361, 7.444, 8.924], [-9.93, 8.471, 8.924], [-12.498, 9.498, 8.924], [-13.19, 0.77, 8.924], [-16.154, 7.958, 8.924], [-3.705, 8.984, 8.924], [-4.397, 0.257, 8.924], [-6.966, 1.284, 8.924], [-9.534, 2.31, 8.924], [-12.103, 3.337, 8.924], [-0.741, 1.797, 8.924], [-3.31, 2.824, 8.924], [-5.879, 3.85, 8.924], [-7.706, 3.08, 7.0], [-10.275, 4.107, 7.0], [-12.844, 5.134, 7.0], [-13.931, 2.567, 7.0], [-1.482, 3.594, 7.0], [-4.051, 4.62, 7.0], [-6.62, 5.647, 7.0], [-9.189, 6.674, 7.0], [-11.757, 7.701, 7.0], [-14.326, 8.728, 7.0], [-15.413, 6.161, 7.0], [-2.964, 7.188, 7.0], [-5.533, 8.214, 7.0], [-8.102, 9.241, 7.0], [-8.793, 0.513, 7.0], [-11.362, 1.54, 7.0], [0.0, 0.0, 7.0], [-2.569, 1.027, 7.0], [-5.138, 2.054, 7.0]]}, "structure_after_dft": {"cell_A": [[-1.877, 9.754, 0.0], [-15.018, 0.0, 0.0], [0.0, 0.0, 27.606]], "symbols": ["Hf", "Se", "Se", "Hf", "Se", "Se", "Hf", "Se", "Se", "Hf", "Se", "Se", "Hf", "Se", "Se", "Hf", "Se", "Se", "Hf", "Se", "Se", "Hf", "Se", "Se", "Hf", "Se", "Se", "Hf", "Se", "Se", "Hf", "Se", "Se", "Hf", "Se", "Se", "Pt", "Pt", "Pt", "Pt", "Pt", "Pt", "Pt", "Pt", "Pt", "Pt", "Pt", "Pt", "Pt", "Pt", "Pt", "Pt", "Pt", "Pt", "Pt", "Pt", "Pt", "Pt", "Pt", "Pt", "Pt", "Pt", "Pt", "Pt", "Pt", "Pt", "Pt", "Pt", "Pt", "Pt", "Pt", "Pt", "Pt", "Pt", "Pt", "Pt", "Pt", "Pt", "Pt", "Pt", "Pt", "Pt", "Pt", "Pt", "Pt", "Pt", "Pt", "Pt", "Pt", "Pt", "Pt", "Pt", "Pt", "Pt", "Pt", "Pt", "Pt", "Pt", "Pt", "Pt", "Pt", "Pt", "Pt", "Pt", "Pt", "Pt", "Pt", "Pt", "Pt", "Pt", "Pt", "Pt", "Pt", "Pt", "Pt", "Pt", "Pt", "Pt", "Pt", "Pt", "Pt", "Pt", "Pt", "Pt", "Pt", "Pt", "Pt", "Pt", "Pt", "Pt", "Pt"], "positions_A": [[-27.719, 9.304, 18.93], [-28.047, 11.453, 20.247], [-25.789, 10.404, 17.382], [-29.993, 12.83, 17.291], [-30.182, 14.716, 19.262], [-27.487, 13.641, 17.21], [-31.449, 16.131, 17.241], [-31.866, 17.905, 19.277], [-29.087, 17.163, 17.075], [-24.08, 9.197, 19.008], [-24.14, 11.339, 20.595], [-22.352, 10.278, 17.352], [-26.002, 12.408, 19.086], [-26.078, 14.647, 20.511], [-24.169, 13.519, 17.368], [-27.849, 15.696, 18.881], [-27.918, 17.813, 20.481], [-25.902, 16.822, 17.362], [-20.457, 9.168, 19.009], [-20.436, 11.4, 20.476], [-18.967, 10.435, 17.17], [-22.375, 12.441, 18.961], [-22.367, 14.599, 20.556], [-20.691, 13.686, 17.354], [-24.162, 15.678, 18.951], [-24.168, 17.834, 20.562], [-22.403, 16.846, 17.357], [-16.478, 9.518, 17.411], [-16.38, 11.47, 19.256], [-14.002, 10.326, 16.806], [-18.73, 12.57, 18.896], [-18.561, 14.68, 20.299], [-17.428, 13.72, 16.905], [-20.527, 15.772, 19.112], [-20.288, 18.065, 20.25], [-19.053, 16.774, 17.052], [-8.764, 0.564, 14.902], [-11.318, 1.645, 14.79], [-13.932, 2.554, 14.848], [-0.014, 0.014, 14.839], [-2.609, 0.994, 14.854], [-5.146, 2.064, 14.785], [-7.671, 3.118, 14.919], [-10.262, 4.211, 14.852], [-12.892, 5.084, 15.044], [-15.395, 6.121, 14.753], [-1.52, 3.552, 14.773], [-4.073, 4.591, 14.93], [-6.617, 5.642, 14.772], [-9.135, 6.721, 14.903], [-11.755, 7.707, 14.768], [-14.475, 8.597, 15.071], [-3.016, 7.176, 14.814], [-5.566, 8.175, 14.891], [-8.083, 9.271, 14.851], [-9.93, 8.471, 12.861], [-12.498, 9.498, 12.861], [-13.19, 0.77, 12.861], [-16.154, 7.958, 12.861], [-3.705, 8.984, 12.861], [-4.397, 0.257, 12.861], [-6.966, 1.284, 12.861], [-9.534, 2.31, 12.861], [-12.103, 3.337, 12.861], [-14.672, 4.364, 12.861], [-0.741, 1.797, 12.861], [-3.31, 2.824, 12.861], [-5.879, 3.85, 12.861], [-8.448, 4.877, 12.861], [-11.016, 5.904, 12.861], [-13.585, 6.931, 12.861], [-2.223, 5.391, 12.861], [-4.792, 6.417, 12.861], [-7.361, 7.444, 12.861], [-9.189, 6.674, 10.905], [-11.757, 7.701, 10.905], [-14.326, 8.728, 10.905], [-15.413, 6.161, 10.905], [-2.964, 7.188, 10.905], [-5.533, 8.214, 10.905], [-8.102, 9.241, 10.905], [-8.793, 0.513, 10.905], [-11.362, 1.54, 10.905], [-13.931, 2.567, 10.905], [0.0, 0.0, 10.905], [-2.569, 1.027, 10.905], [-5.138, 2.054, 10.905], [-7.706, 3.08, 10.905], [-10.275, 4.107, 10.905], [-12.844, 5.134, 10.905], [-1.482, 3.594, 10.905], [-4.051, 4.62, 10.905], [-6.62, 5.647, 10.905], [-8.448, 4.877, 8.96], [-11.016, 5.904, 8.96], [-13.585, 6.931, 8.96], [-14.672, 4.364, 8.96], [-2.223, 5.391, 8.96], [-4.792, 6.417, 8.96], [-7.361, 7.444, 8.96], [-9.93, 8.471, 8.96], [-12.498, 9.498, 8.96], [-13.19, 0.77, 8.96], [-16.154, 7.958, 8.96], [-3.705, 8.984, 8.96], [-4.397, 0.257, 8.96], [-6.966, 1.284, 8.96], [-9.534, 2.31, 8.96], [-12.103, 3.337, 8.96], [-0.741, 1.797, 8.96], [-3.31, 2.824, 8.96], [-5.879, 3.85, 8.96], [-7.706, 3.08, 7.05], [-10.275, 4.107, 7.05], [-12.844, 5.134, 7.05], [-13.931, 2.567, 7.05], [-1.482, 3.594, 7.05], [-4.051, 4.62, 7.05], [-6.62, 5.647, 7.05], [-9.189, 6.674, 7.05], [-11.757, 7.701, 7.05], [-14.326, 8.728, 7.05], [-15.413, 6.161, 7.05], [-2.964, 7.188, 7.05], [-5.533, 8.214, 7.05], [-8.102, 9.241, 7.05], [-8.793, 0.513, 7.05], [-11.362, 1.54, 7.05], [0.0, 0.0, 7.05], [-2.569, 1.027, 7.05], [-5.138, 2.054, 7.05]]}}, {"contact_thickness": "6 planes", "contact_strains": [0.0114, -0.0103], "area_A2": 146.49, "weight": 0.5, "values": {"electron_barrier_eV": 0.79, "hole_barrier_eV": 0.346, "work_function_of_slab_underside_eV": 5.823, "vacuum_level_change_on_adding_sheet_eV": -0.676, "rigid_work_of_separation_J_per_m2": 2.151, "spacing_between_outer_planes_A": 2.335}, "largest_force_eV_per_A": 0.035, "structure_from_learned_potential": {"cell_A": [[-1.877, 9.754, 0.0], [-15.018, 0.0, 0.0], [0.0, 0.0, 29.602]], "symbols": ["Hf", "Se", "Se", "Hf", "Se", "Se", "Hf", "Se", "Se", "Hf", "Se", "Se", "Hf", "Se", "Se", "Hf", "Se", "Se", "Hf", "Se", "Se", "Hf", "Se", "Se", "Hf", "Se", "Se", "Hf", "Se", "Se", "Hf", "Se", "Se", "Hf", "Se", "Se", "Pt", "Pt", "Pt", "Pt", "Pt", "Pt", "Pt", "Pt", "Pt", "Pt", "Pt", "Pt", "Pt", "Pt", "Pt", "Pt", "Pt", "Pt", "Pt", "Pt", "Pt", "Pt", "Pt", "Pt", "Pt", "Pt", "Pt", "Pt", "Pt", "Pt", "Pt", "Pt", "Pt", "Pt", "Pt", "Pt", "Pt", "Pt", "Pt", "Pt", "Pt", "Pt", "Pt", "Pt", "Pt", "Pt", "Pt", "Pt", "Pt", "Pt", "Pt", "Pt", "Pt", "Pt", "Pt", "Pt", "Pt", "Pt", "Pt", "Pt", "Pt", "Pt", "Pt", "Pt", "Pt", "Pt", "Pt", "Pt", "Pt", "Pt", "Pt", "Pt", "Pt", "Pt", "Pt", "Pt", "Pt", "Pt", "Pt", "Pt", "Pt", "Pt", "Pt", "Pt", "Pt", "Pt", "Pt", "Pt", "Pt", "Pt", "Pt", "Pt", "Pt", "Pt", "Pt", "Pt", "Pt", "Pt", "Pt", "Pt", "Pt", "Pt", "Pt", "Pt", "Pt", "Pt", "Pt", "Pt", "Pt", "Pt", "Pt", "Pt", "Pt", "Pt"], "positions_A": [[-27.652, 9.177, 20.902], [-28.101, 11.407, 22.077], [-25.772, 10.256, 19.382], [-29.823, 12.528, 19.642], [-30.008, 14.483, 21.499], [-27.46, 13.577, 19.229], [-31.465, 15.791, 19.626], [-31.778, 17.771, 21.413], [-29.178, 16.882, 19.073], [-24.028, 9.131, 21.029], [-24.091, 11.277, 22.602], [-22.332, 10.183, 19.328], [-25.917, 12.346, 21.037], [-25.994, 14.533, 22.551], [-24.118, 13.434, 19.371], [-27.756, 15.628, 20.94], [-27.873, 17.751, 22.528], [-25.893, 16.736, 19.403], [-20.443, 9.067, 20.924], [-20.363, 11.284, 22.46], [-18.929, 10.33, 19.138], [-22.306, 12.35, 20.939], [-22.239, 14.524, 22.524], [-20.615, 13.526, 19.294], [-24.099, 15.61, 20.966], [-24.077, 17.757, 22.573], [-22.39, 16.714, 19.285], [-16.523, 9.331, 19.607], [-16.414, 11.277, 21.45], [-14.049, 10.103, 18.82], [-18.701, 12.425, 20.834], [-18.327, 14.699, 21.975], [-17.186, 13.367, 18.82], [-20.509, 15.661, 20.938], [-20.123, 17.997, 21.998], [-18.914, 16.582, 18.93], [-8.778, 0.551, 16.907], [-11.338, 1.624, 16.865], [-13.877, 2.543, 17.026], [0.017, -0.006, 16.961], [-2.605, 1.002, 16.841], [-5.15, 2.053, 16.839], [-7.681, 3.092, 16.917], [-10.238, 4.187, 16.866], [-12.855, 5.094, 16.98], [-15.354, 6.118, 16.96], [-1.565, 3.585, 16.756], [-4.103, 4.602, 16.91], [-6.631, 5.638, 16.834], [-9.15, 6.718, 16.925], [-11.722, 7.743, 16.807], [-14.414, 8.637, 16.888], [-3.039, 7.211, 16.784], [-5.578, 8.193, 16.898], [-8.088, 9.261, 16.885], [-9.93, 8.471, 14.892], [-12.498, 9.498, 14.892], [-13.19, 0.77, 14.892], [-16.154, 7.958, 14.892], [-3.705, 8.984, 14.892], [-4.397, 0.257, 14.892], [-6.966, 1.284, 14.892], [-9.534, 2.31, 14.892], [-12.103, 3.337, 14.892], [-14.672, 4.364, 14.892], [-0.741, 1.797, 14.892], [-3.31, 2.824, 14.892], [-5.879, 3.85, 14.892], [-8.448, 4.877, 14.892], [-11.016, 5.904, 14.892], [-13.585, 6.931, 14.892], [-2.223, 5.391, 14.892], [-4.792, 6.417, 14.892], [-7.361, 7.444, 14.892], [-9.189, 6.674, 12.9], [-11.757, 7.701, 12.9], [-14.326, 8.728, 12.9], [-15.413, 6.161, 12.9], [-2.964, 7.188, 12.9], [-5.533, 8.214, 12.9], [-8.102, 9.241, 12.9], [-8.793, 0.513, 12.9], [-11.362, 1.54, 12.9], [-13.931, 2.567, 12.9], [0.0, 0.0, 12.9], [-2.569, 1.027, 12.9], [-5.138, 2.054, 12.9], [-7.706, 3.08, 12.9], [-10.275, 4.107, 12.9], [-12.844, 5.134, 12.9], [-1.482, 3.594, 12.9], [-4.051, 4.62, 12.9], [-6.62, 5.647, 12.9], [-8.448, 4.877, 10.909], [-11.016, 5.904, 10.909], [-13.585, 6.931, 10.909], [-14.672, 4.364, 10.909], [-2.223, 5.391, 10.909], [-4.792, 6.417, 10.909], [-7.361, 7.444, 10.909], [-9.93, 8.471, 10.909], [-12.498, 9.498, 10.909], [-13.19, 0.77, 10.909], [-16.154, 7.958, 10.909], [-3.705, 8.984, 10.909], [-4.397, 0.257, 10.909], [-6.966, 1.284, 10.909], [-9.534, 2.31, 10.909], [-12.103, 3.337, 10.909], [-0.741, 1.797, 10.909], [-3.31, 2.824, 10.909], [-5.879, 3.85, 10.909], [-7.706, 3.08, 8.925], [-10.275, 4.107, 8.925], [-12.844, 5.134, 8.925], [-13.931, 2.567, 8.925], [-1.482, 3.594, 8.925], [-4.051, 4.62, 8.925], [-6.62, 5.647, 8.925], [-9.189, 6.674, 8.925], [-11.757, 7.701, 8.925], [-14.326, 8.728, 8.925], [-15.413, 6.161, 8.925], [-2.964, 7.188, 8.925], [-5.533, 8.214, 8.925], [-8.102, 9.241, 8.925], [-8.793, 0.513, 8.925], [-11.362, 1.54, 8.925], [0.0, 0.0, 8.925], [-2.569, 1.027, 8.925], [-5.138, 2.054, 8.925], [-6.966, 1.284, 7.0], [-9.534, 2.31, 7.0], [-12.103, 3.337, 7.0], [-13.19, 0.77, 7.0], [-0.741, 1.797, 7.0], [-3.31, 2.824, 7.0], [-5.879, 3.85, 7.0], [-8.448, 4.877, 7.0], [-11.016, 5.904, 7.0], [-13.585, 6.931, 7.0], [-14.672, 4.364, 7.0], [-2.223, 5.391, 7.0], [-4.792, 6.417, 7.0], [-7.361, 7.444, 7.0], [-9.93, 8.471, 7.0], [-12.498, 9.498, 7.0], [-16.154, 7.958, 7.0], [-3.705, 8.984, 7.0], [-4.397, 0.257, 7.0]]}, "structure_after_dft": {"cell_A": [[-1.877, 9.754, 0.0], [-15.018, 0.0, 0.0], [0.0, 0.0, 29.602]], "symbols": ["Hf", "Se", "Se", "Hf", "Se", "Se", "Hf", "Se", "Se", "Hf", "Se", "Se", "Hf", "Se", "Se", "Hf", "Se", "Se", "Hf", "Se", "Se", "Hf", "Se", "Se", "Hf", "Se", "Se", "Hf", "Se", "Se", "Hf", "Se", "Se", "Hf", "Se", "Se", "Pt", "Pt", "Pt", "Pt", "Pt", "Pt", "Pt", "Pt", "Pt", "Pt", "Pt", "Pt", "Pt", "Pt", "Pt", "Pt", "Pt", "Pt", "Pt", "Pt", "Pt", "Pt", "Pt", "Pt", "Pt", "Pt", "Pt", "Pt", "Pt", "Pt", "Pt", "Pt", "Pt", "Pt", "Pt", "Pt", "Pt", "Pt", "Pt", "Pt", "Pt", "Pt", "Pt", "Pt", "Pt", "Pt", "Pt", "Pt", "Pt", "Pt", "Pt", "Pt", "Pt", "Pt", "Pt", "Pt", "Pt", "Pt", "Pt", "Pt", "Pt", "Pt", "Pt", "Pt", "Pt", "Pt", "Pt", "Pt", "Pt", "Pt", "Pt", "Pt", "Pt", "Pt", "Pt", "Pt", "Pt", "Pt", "Pt", "Pt", "Pt", "Pt", "Pt", "Pt", "Pt", "Pt", "Pt", "Pt", "Pt", "Pt", "Pt", "Pt", "Pt", "Pt", "Pt", "Pt", "Pt", "Pt", "Pt", "Pt", "Pt", "Pt", "Pt", "Pt", "Pt", "Pt", "Pt", "Pt", "Pt", "Pt", "Pt", "Pt", "Pt", "Pt"], "positions_A": [[-27.716, 9.256, 20.904], [-28.053, 11.405, 22.22], [-25.79, 10.36, 19.365], [-29.986, 12.788, 19.278], [-30.184, 14.674, 21.252], [-27.483, 13.602, 19.19], [-31.455, 16.084, 19.236], [-31.868, 17.871, 21.258], [-29.092, 17.105, 19.046], [-24.084, 9.152, 20.996], [-24.14, 11.299, 22.575], [-22.36, 10.223, 19.33], [-26.006, 12.366, 21.07], [-26.083, 14.602, 22.497], [-24.174, 13.478, 19.352], [-27.85, 15.651, 20.864], [-27.923, 17.769, 22.464], [-25.906, 16.779, 19.351], [-20.461, 9.12, 20.988], [-20.442, 11.353, 22.452], [-18.973, 10.393, 19.152], [-22.379, 12.392, 20.93], [-22.367, 14.548, 22.535], [-20.689, 13.645, 19.332], [-24.162, 15.635, 20.94], [-24.171, 17.79, 22.548], [-22.407, 16.795, 19.34], [-16.48, 9.482, 19.388], [-16.38, 11.428, 21.236], [-13.995, 10.288, 18.783], [-18.733, 12.522, 20.875], [-18.56, 14.634, 22.275], [-17.425, 13.673, 18.888], [-20.53, 15.726, 21.092], [-20.294, 18.017, 22.23], [-19.053, 16.737, 19.032], [-8.76, 0.559, 16.889], [-11.324, 1.641, 16.778], [-13.93, 2.553, 16.836], [-0.012, 0.014, 16.827], [-2.608, 1.0, 16.841], [-5.144, 2.069, 16.755], [-7.67, 3.113, 16.908], [-10.262, 4.215, 16.835], [-12.892, 5.077, 17.033], [-15.395, 6.115, 16.741], [-1.528, 3.554, 16.753], [-4.076, 4.592, 16.923], [-6.618, 5.64, 16.75], [-9.132, 6.722, 16.894], [-11.746, 7.722, 16.75], [-14.47, 8.594, 17.034], [-3.017, 7.176, 16.798], [-5.562, 8.182, 16.863], [-8.075, 9.272, 16.851], [-9.93, 8.471, 14.845], [-12.498, 9.498, 14.845], [-13.19, 0.77, 14.845], [-16.154, 7.958, 14.845], [-3.705, 8.984, 14.845], [-4.397, 0.257, 14.845], [-6.966, 1.284, 14.845], [-9.534, 2.31, 14.845], [-12.103, 3.337, 14.845], [-14.672, 4.364, 14.845], [-0.741, 1.797, 14.845], [-3.31, 2.824, 14.845], [-5.879, 3.85, 14.845], [-8.448, 4.877, 14.845], [-11.016, 5.904, 14.845], [-13.585, 6.931, 14.845], [-2.223, 5.391, 14.845], [-4.792, 6.417, 14.845], [-7.361, 7.444, 14.845], [-9.189, 6.674, 12.884], [-11.757, 7.701, 12.884], [-14.326, 8.728, 12.884], [-15.413, 6.161, 12.884], [-2.964, 7.188, 12.884], [-5.533, 8.214, 12.884], [-8.102, 9.241, 12.884], [-8.793, 0.513, 12.884], [-11.362, 1.54, 12.884], [-13.931, 2.567, 12.884], [0.0, 0.0, 12.884], [-2.569, 1.027, 12.884], [-5.138, 2.054, 12.884], [-7.706, 3.08, 12.884], [-10.275, 4.107, 12.884], [-12.844, 5.134, 12.884], [-1.482, 3.594, 12.884], [-4.051, 4.62, 12.884], [-6.62, 5.647, 12.884], [-8.448, 4.877, 10.93], [-11.016, 5.904, 10.93], [-13.585, 6.931, 10.93], [-14.672, 4.364, 10.93], [-2.223, 5.391, 10.93], [-4.792, 6.417, 10.93], [-7.361, 7.444, 10.93], [-9.93, 8.471, 10.93], [-12.498, 9.498, 10.93], [-13.19, 0.77, 10.93], [-16.154, 7.958, 10.93], [-3.705, 8.984, 10.93], [-4.397, 0.257, 10.93], [-6.966, 1.284, 10.93], [-9.534, 2.31, 10.93], [-12.103, 3.337, 10.93], [-0.741, 1.797, 10.93], [-3.31, 2.824, 10.93], [-5.879, 3.85, 10.93], [-7.706, 3.08, 8.982], [-10.275, 4.107, 8.982], [-12.844, 5.134, 8.982], [-13.931, 2.567, 8.982], [-1.482, 3.594, 8.982], [-4.051, 4.62, 8.982], [-6.62, 5.647, 8.982], [-9.189, 6.674, 8.982], [-11.757, 7.701, 8.982], [-14.326, 8.728, 8.982], [-15.413, 6.161, 8.982], [-2.964, 7.188, 8.982], [-5.533, 8.214, 8.982], [-8.102, 9.241, 8.982], [-8.793, 0.513, 8.982], [-11.362, 1.54, 8.982], [0.0, 0.0, 8.982], [-2.569, 1.027, 8.982], [-5.138, 2.054, 8.982], [-6.966, 1.284, 7.069], [-9.534, 2.31, 7.069], [-12.103, 3.337, 7.069], [-13.19, 0.77, 7.069], [-0.741, 1.797, 7.069], [-3.31, 2.824, 7.069], [-5.879, 3.85, 7.069], [-8.448, 4.877, 7.069], [-11.016, 5.904, 7.069], [-13.585, 6.931, 7.069], [-14.672, 4.364, 7.069], [-2.223, 5.391, 7.069], [-4.792, 6.417, 7.069], [-7.361, 7.444, 7.069], [-9.93, 8.471, 7.069], [-12.498, 9.498, 7.069], [-16.154, 7.958, 7.069], [-3.705, 8.984, 7.069], [-4.397, 0.257, 7.069]]}}], "notes_on_the_results": {"notes": ["in the first cell, the atoms of the sheet's lowest plane differ in height by 0.6 Å, so the barriers are means over unlike places", "in the second cell, the atoms of the sheet's lowest plane differ in height by 0.6 Å, so the barriers are means over unlike places", "a bond in the sheet has changed by over 10%, so the barriers only say where the free sheet's edges would lie"]}, "run_times": ["starting structure from the learned potential PET-MAD, 2 runs (131 to 150 atoms): 154 to 202 s each on 16 vCPUs (AMD EPYC).", "r²SCAN+rVV10 relaxation in our DFT code, 2 runs (131 to 150 atoms): 3,757 to 3,784 s each on 60 vCPUs (AMD EPYC).", "r²SCAN+rVV10 single point in our DFT code, 2 runs (131 to 150 atoms): 268 to 344 s each on 60 vCPUs (AMD EPYC).", "r²SCAN+rVV10 single points on the whole and its two parts in our DFT code, 2 runs (131 to 150 atoms): 385 to 394 s each on 60 vCPUs (AMD EPYC)."]}